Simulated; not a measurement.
{"formula": "Yb2MgSe4", "space_group": "Fd-3m", "property": "band gap", "method": {"name": "HSE06, without phonons or spin–orbit coupling", "program": "dft", "known_error": "We have no test on such magnets, and in our tests on 44 magnetic insulators of 3d metals HSE06 missed the measured gap by 0.7 eV on average."}, "notes": ["Whether the gap is direct is judged in the zone of the magnetic cell, which is twice as large as the crystal's primitive cell and folds its bands.", "HSE06 with spin–orbit coupling isn't set up here for magnets.", "Spin–orbit coupling, which is left out, splits a partly filled f shell, and may change this gap markedly.", "The remaining notes are on the crystal's structure and ground state.", "r²SCAN binds trivalent Yb too weakly, by about 0.6 eV for each Yb atom beyond its usual error, and divalent YbCl₂ by 0.4, in our tests against measurement. It also puts Yb's filled 4f levels too high, which narrows the gap of a compound of divalent Yb or closes it.", "r²SCAN+rVV10 can give a metal moments that are too large, or that the real one lacks, and can choose the wrong order."], "caution": "The crystal's structure or ground state is in some doubt; see the notes after the results.", "values": {"band_gap_eV": 1.62, "gap_type": "indirect, but nearly direct", "least_direct_gap_eV": 1.64, "band_gap_with_spin_orbit_eV": null, "sizes_of_the_largest_moments_within_atomic_spheres_μB": {"Yb": 0.97}}, "structure": {"origin_choice": 2, "cell": {"a": 11.477}, "sites": [["Yb", "16c", 0, 0, 0], ["Mg", "8b", 0.375, 0.375, 0.375], ["Se", "32e", 0.2458, 0.2458, 0.2458]], "relaxed_in": "r²SCAN+rVV10", "starting_structure": "a calculated one from the Materials Project"}, "ground_state": {"method": "r²SCAN+rVV10", "program": "dft", "energy_above_hull_meV_per_atom": 77, "band_gap_eV": 0.0, "band_gap_with_spin_orbit_eV": 0.0, "magnetic_order": "antiferromagnetic"}, "notes_on_the_results": {"notes": ["The structure was relaxed as a metal's, since r²SCAN+rVV10 leaves it no gap.", "The remaining notes are on the crystal's structure and ground state.", "With an open 4f shell on Yb, the crystal may really have a gap: in our tests r²SCAN left none in NaYbS₂, to which HSE06 gave 2.2 eV.", "Spin–orbit coupling takes the ground state's density of states at the Fermi level from 0.32 to 0.51 per eV per atom. So large a change may come from a sharp peak, and is then unreliable."]}, "run_times": {"this_property": ["HSE06 single point with band energies, 2 runs (28 atoms, 8 k-points, spin-polarised): 21 min (bands at 3 k-points) and 24 min (bands at 4 k-points) on 32 vCPUs (AMD EPYC)."]}}